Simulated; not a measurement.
{"formula": "Ni3InAl2", "space_group": "P4/mmm", "property": "relaxed structure and formation energy", "method": {"name": "r²SCAN", "program": "dft", "known_error": "On alloys and other crystals with few anions or none in our tests, it missed measured formation enthalpies by 0.05 eV per atom and volumes by 1.5% on average. Its competing phases and elements may have used any of our builds. Put on one zero, their energies agreed within 0.13 meV per atom in nine of ten, but about one magnetic run in fifty ended in another state."}, "notes": ["A learned potential took the relaxation's first steps, and DFT finished it. No distortion of lower symmetry was looked for, except any that an order of spins or orbitals brings, so the crystal may be unstable against one.", "The hull is built from a list of measured and predicted phases of these elements, in the same method. Most of those were relaxed by a learned potential and then loosely by DFT, which in a few left the potential's cell as it was.", "In our tests the cohesive energies of 22 transition metals missed by 0.4 eV per atom on average, and a compound carries its elements' errors in proportion.", "The states at the Fermi level are averaged over about 0.1 eV.", "A label such as Ni1 counts that element's sites, in the structure's order.", "Our list of phases has no other structure of this formula, so none was compared."], "values": {"formation_energy_eV_per_atom": -0.485, "energy_above_hull_meV_per_atom": 39, "cohesive_energy_eV_per_atom": 4.41, "band_gap_eV": 0.0, "states_at_fermi_level_per_eV_per_atom": 0.35, "unenhanced_sommerfeld_coefficient_mJ_per_K2_per_mol_of_atoms": 0.82, "density_g_per_cm3": 7.42, "volume_Å3_per_atom": 12.86, "magnetic_order": "none", "dimensions_of_bonding": 3, "is_polar": false, "nearest_neighbours_Å": {"Ni–Al": 2.45, "Ni–In": 2.73}, "neighbours": {"Ni1": "8 Al at 2.50 Å and 6 Ni (2 at 2.72 and 4 at 2.93 Å)", "Ni2": "4 Al at 2.45 Å, 5 Ni (1 at 2.72 and 4 at 2.93 Å) and 4 In at 2.73 Å", "In": "8 Ni at 2.73 Å, 4 In at 2.93 Å and 2 Al at 3.10 Å", "Al": "8 Ni (4 at 2.45 and 4 at 2.50 Å), 5 Al (1 at 2.81 and 4 at 2.93 Å) and 1 In at 3.10 Å"}, "lowest_mixture_of_other_formulas": [{"formula": "NiAl", "space_group": "Pm-3m", "share_of_atoms": 0.667, "formation_energy_eV_per_atom": -0.676, "structure_is_from": "the Materials Project"}, {"formula": "NiIn", "space_group": "P6/mmm", "share_of_atoms": 0.333, "formation_energy_eV_per_atom": -0.222, "structure_is_from": "the Materials Project"}], "energy_above_that_mixture_meV_per_atom": 39}, "structure": {"cell": {"a": 2.927, "c": 9.004}, "sites": [["Ni", "1a", 0, 0, 0], ["Ni", "2g", 0, 0, 0.3017], ["In", "1d", 0.5, 0.5, 0.5], ["Al", "2h", 0.5, 0.5, 0.1558]], "relaxed_in": "r²SCAN", "before_relaxation": {"source": "a calculated one from the Alexandria database", "space_group": "P4/mmm", "cell": {"a": 2.971, "c": 9.038}, "sites": [["Ni", "1a", 0, 0, 0], ["Ni", "2g", 0, 0, 0.3007], ["In", "1d", 0.5, 0.5, 0.5], ["Al", "2h", 0.5, 0.5, 0.1555]]}}, "notes_on_the_results": {"notes": ["The formation energy is relative to ferromagnetic fcc Ni, tetragonal In and fcc Al.", "No lower state came from starting with parallel spins."]}, "run_times": {"relaxation_and_ground_state": ["The learned potential PET-OMat, first guess at the structure, which DFT may not use (6 atoms): 7 s on 4 vCPUs (Intel Xeon).", "r²SCAN single point, 5 runs (6 atoms): from 6 s (392 k-points, light settings) to 10 s (1,152 k-points) on 4 vCPUs (Intel Xeon), summing to 41 s.", "r²SCAN relaxation (6 atoms, 486 k-points, 6 steps): 12 s on 4 vCPUs (Intel Xeon).", "r²SCAN relaxation (6 atoms, 1,152 k-points, 5 steps): 6 s on 16 vCPUs (AMD EPYC).", "r²SCAN single point with band energies (6 atoms, 588 k-points, bands at 247 k-points): 10 s on 4 vCPUs (Intel Xeon).", "Together these used 6.3 vCPU-minutes."]}}